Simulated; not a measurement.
{"fragment": "SiH3SiH2SiH2", "formula": "Si3H7", "covered_by": "Si*, 21 in the cell, or 13.7 a nm²", "face": "NbSi₂(10-12)", "about": "Part of a network of reactions for the thermal atomic layer deposition of NbSi2 on itself. The slab was cut from the crystal at rev-vdW-DF2's lattice (a = 4.810, c = 6.607 Å), and is 7.6 Å thick, with its lowest 52% of atoms held and Si outermost. In rev-vdW-DF2 it had the lowest surface energy, by only 1 to 3%, of 24 endings of 6 low-index faces that aren't polar, each in its smallest cell, at chemical potentials midway between those of the film's equilibria with its two neighbouring solids. In rev-vdW-DF2's tests of this slab with Cl, CO and an adatom, a finer k-mesh than the energies' moved an energy of adsorption by up to 0.006 eV (0.5%), a wider cell (where the site was the same) by 0.01 eV (1.0%), and more held layers by 0.03 eV (2.5%), where the percentages are of those energies' mean size.", "method": "Plane-wave PAW DFT in our DFT code. rev-vdW-DF2 made the structures and vibrations, from starts that learned potentials proposed, and r²SCAN+rVV10, optB88-vdW and RPBE are single points on those structures. optB88-vdW is close kin to rev-vdW-DF2, so their agreement shows little. RPBE has no dispersion, so it binds large fragments too weakly, to the slab and to each other. A star marks what is adsorbed. Energies are electronic, with no zero-point energy unless they say so. PET-MAD ran with D3 dispersion. The slab is Nb27Si60, with its lowest 45 atoms held, in a cell of 1.53 nm² by 27.5 Å, with a dipole correction. Its k-mesh is 2×2 shifted for structures and 3×3 shifted for energies, which are extrapolated from a Gaussian smearing of 0.2 eV. Each energy had a search for lower electronic states. rev-vdW-DF2's also tested for a magnet, and the other methods have spin only where it found one. In a bond or a structure the slab's atoms are marked (s) and the layer's (l), and z is from the slab's highest atom under the layer alone. Atoms count as bonded within 1.22 times the sum of their covalent radii plus 0.1 Å, and hollows of different stacking aren't told apart. Wavenumbers are with the slab held still, so by the reduced mass the stretch of a bond to one of its atoms is too low, by up to about half where that atom is much the lighter. The layer is held still too, so the stretch of a heavy atom's bond to one of its light atoms can be several times too low. The layer serves as the surface. Its atoms stay near their places in the lowest arrangement found in which all touch the slab, and none of the slab's moves by over about 1.8 Å. Each energy is taken against that layer alone. Whatever the equation names is added to the whole layer. Whether such a layer would form, or last at a process's temperature, isn't tested here.", "the_layer_alone_in_rev-vdW-DF2": {"copies_by_their_bonds": {"Si to 1 Nb and 1 Si": 9, "Si to 1 Si": 4, "Si to 2 Nb and 2 Si": 2, "Si to 1 Nb and 3 Si": 2, "Si to 1 Nb and 2 Si": 2, "Si to 2 Nb and 1 Si": 1, "Si to 2 Si": 1}, "contacts_of_bonding_length_between_copies": {"Si–Si": 29}}, "known_errors": ["Against 9 binding energies of H, O and small molecules on Ru, Rh and Ir, derived from measurements, the mean absolute error was 0.33 eV (29% of the mean size) in rev-vdW-DF2, 0.49 (43%) in r²SCAN+rVV10, 0.33 (29%) in optB88-vdW and 0.29 (25%) in RPBE. In rev-vdW-DF2, all of them were too strong. RPBE's error is mostly that of NH₃ and two alkanes, which it binds too weakly or not at all. In rev-vdW-DF2, 7 differences between them of over 0.2 eV (0.61 on average) were 25% off, and 100% had the right sign. So rev-vdW-DF2 missed our pass mark (0.2 eV and 25%, with differences under 50% off and 85% right in sign). Trends between faces are barely tested. No measured case had a halogen, a precursor or a large ligand, or was on Mo or a compound.", "That check is of clean faces. Among spectators only two values were checked, water's binding among O on Ru and CO's barrier to burning among O on Rh (with 0.44 of a layer, against the measured 0.5), and the mean absolute error was 0.18 eV (20% of the mean size) in rev-vdW-DF2, 0.33 (37%) in r²SCAN+rVV10, 0.18 (21%) in optB88-vdW and 0.27 (30%) in RPBE. These are too few for a pass.", "A lower arrangement may exist. A fragment that is no step's reactant has seldom had such a start.", "Of 161 random states and tops on covered faces, a search twice as long from another seed found one lower by over 0.1 eV for 29 (18%), by 1.12 eV at most, and only a higher one for 25. It found one for 1 of the 2 that had none.", "In 14 random cases with no spin in the narrower cells, VASP's r²SCAN+rVV10 gave the saddles' heights over their two ends within 0.008 eV of this program's on average (1.0% of their mean size), and 0.04 eV at worst."], "search": "The learned potential PET-MAD relaxed 112 starts, and then 64 changes to the lowest. Another learned potential relaxed the lowest again, with more starts. DFT relaxed 5 of the proposed structures.", "reaction": "3 SiH4(g) → SiH3SiH2SiH2* + 2.5 H2(g)", "its_energy_eV": {"covered": {"rev-vdW-DF2": -0.9, "r²SCAN+rVV10": -0.93, "optB88-vdW": -0.99, "RPBE": -0.02, "range": "0.97 eV, 137% of their mean size (0.09 eV without RPBE)", "signs": "too near zero to tell"}, "clean": {"rev-vdW-DF2": -1.7, "r²SCAN+rVV10": -1.75, "optB88-vdW": -1.41, "RPBE": -0.43}}, "rise_from_the_clean_face_eV": {"rev-vdW-DF2": 0.8, "r²SCAN+rVV10": 0.82, "optB88-vdW": 0.42, "RPBE": 0.41, "range": "0.41 eV, 67% of their mean size (0.40 eV without RPBE)", "signs": "agree"}, "in_rev-vdW-DF2": {"bonded": "Si to 1 Si", "bonded_on_the_clean_face": "Si to 1 Nb and 1 Si; H to 1 Nb (×3); Si to 2 Nb and 1 Si", "bonds_to_the_slab_Å": {"Si1–Si(l)": [2.35]}, "own_bonds_Å": {"Si1–H2": 1.5, "Si1–H3": 1.5, "Si1–Si4": 2.35, "Si4–H5": 1.5, "Si4–H6": 1.5, "Si4–Si7": 2.35, "Si7–H8": 1.5, "Si7–H9": 1.5, "Si7–H10": 1.5}, "bader_charge_e": 0.06, "bader_charges_e": {"Si1": 1.3, "Si4": 1.29, "Si7": 1.96}, "work_function_eV": {"the_layer_alone": 4.68, "with_it": 4.5}, "wavenumbers_cm-1": "37 43 54 72 89 116 129 266 330 366 384 443 477 493 592 627 658 706 828 876 889 899 905 2107 2118 2124 2130 2132 2146 2152", "structure_Å": "Si1 0.00 0.00 4.48; H2 -0.74 0.96 5.36; H3 1.41 0.48 4.34; Si4 -0.05 -2.18 5.36; H5 0.21 -2.13 6.83; H6 -1.42 -2.75 5.15; Si7 1.57 -3.53 4.33; H8 1.29 -3.60 2.86; H9 1.57 -4.92 4.88; H10 2.92 -2.91 4.53; Si(l) -1.04 0.03 2.37"}, "doubts": ["Some of these results are doubtful; see the notes after them."], "notes_on_the_results": {"doubts": ["In rev-vdW-DF2 2 of 6 starts of SiH3SiH2SiH2* on the clean face didn't stay as they were. The lowest of those became SiH2SiH2* + SiH3*, 0.62 eV below the given state, which may be short-lived."]}, "run_times": ["a search for a fragment's layers with the learned potential PET-MAD (120 atoms): 4,608 s on 16 vCPUs (AMD EPYC).", "anneals by molecular dynamics, and relaxations with a learned potential, and not DFT (108 atoms): 109 s on one shared H100.", "relaxations with a learned potential, and not DFT, 2 runs (108 to 118 atoms): 1 to 29 s each on one shared H100.", "rev-vdW-DF2 relaxation of a slab in our DFT code, 10 runs (108 to 118 atoms): 69 to 562 s each on 16 vCPUs (AMD EPYC, Intel Xeon).", "rev-vdW-DF2 single point on a slab in our DFT code, with a search for lower electronic states, 4 runs (108 to 118 atoms): 25 to 388 s each on 16 vCPUs (AMD EPYC, Intel Xeon).", "a search for a fragment's poses with the learned potential PET-MAD (118 atoms): 811 s on 16 vCPUs (AMD EPYC).", "r²SCAN+rVV10 single point on a slab in our DFT code, with a search for lower electronic states, 2 runs (108 to 118 atoms): 191 to 526 s each on 16 vCPUs (AMD EPYC, Intel Xeon).", "optB88-vdW single point on a slab in our DFT code, with a search for lower electronic states, 2 runs (108 to 118 atoms): 140 to 153 s each on 16 vCPUs (Intel Xeon).", "RPBE single point on a slab in our DFT code, with a search for lower electronic states, 2 runs (108 to 118 atoms): 51 to 109 s each on 16 vCPUs (AMD EPYC, Intel Xeon).", "rev-vdW-DF2 force constants of an adsorbate by finite differences in our DFT code, 2 runs (118 atoms): 694 to 1,350 s each on 16 vCPUs (Intel Xeon)."]}